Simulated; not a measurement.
{"formula": "Tl2AgMnCl6", "space_group": "I4/m", "property": "orbital make-up of the electronic states", "method": {"name": "r²SCAN+U+rVV10 (U = 1.7 eV on Mn), with Löwdin's projections of the states", "program": "our DFT code", "known_error": "In our tests on eleven compounds of Cr to Ni, VASP's U, which acts on other orbitals than our DFT code's, gave the d states 1 to 9 points more of the valence edge, in one made the lowest empty state another band's, and moved the d states' centre up by up to 0.4 eV and the anion's p down by up to 0.6 in the five where those were compared, while another choice of orbitals often changes a share by 10 to 60% of itself."}, "notes": ["Our DFT code projects the states on free atoms' orbitals, made orthogonal by Löwdin's method, and our own script averages over energy, so counts and shares are approximate.", "A shell's centre is the mean energy of the middle 80% of its filled states, over all its element's atoms, and its marks are the means around their 10% and 90% points. Its count includes its share of the bonds, so a formally empty shell has one too.", "Energies are from the Fermi level, and states are counted down to −12 eV, or −17 for Tl 6s, Tl 6p and Cl 3p. A shell may have gaps between its marks, so its centre is a mean and needn't be a level. Weight in a distant band can pull a mark far out, and the centre too.", "The U lowers the filled states of the shell that it acts on and raises the empty ones, so these figures depend on its size.", "Densities of states are of both spins, and are converged to about 5%, except beside narrow peaks and in dips. Those at the Fermi level are averaged over about 0.1 eV, so beside a steep edge they take in its tail.", "The rest of the states lies in shells that aren't named, such as most elements' outer s, or in no orbital, as between the atoms. Most metals' empty p shells aren't projected on, so their neighbours' counts and shares take in part of that weight.", "These states are calculated without spin–orbit coupling, which would split Tl 6p.", "The remaining notes are on the crystal's structure and ground state.", "r²SCAN+U+rVV10 can choose the wrong magnetic order, or give one to a crystal that really has none."], "caution": "The crystal's structure or ground state is in some doubt; see the notes after the results.", "structure": {"cell": {"a": 6.991, "c": 10.145}, "sites": [["Tl", "4d", 0, 0.5, 0.25], ["Ag", "2a", 0, 0, 0], ["Mn", "2b", 0, 0, 0.5], ["Cl", "4e", 0, 0, 0.2614], ["Cl", "8h", 0.2196, 0.2931, 0]], "relaxed_in": "r²SCAN+U+rVV10 (U = 1.7 eV on Mn)", "starting_structure": "a calculated one from the Alexandria database"}, "values": {"filled_shells": {"Tl 6s": {"electrons_per_atom": 2.0, "centre_eV": -3.58, "lower_mark_eV": -5.1, "upper_mark_eV": -1.2}, "Tl 6p": {"electrons_per_atom": 0.7, "centre_eV": null, "lower_mark_eV": null, "upper_mark_eV": -1.8}, "Ag 4d": {"electrons_per_atom": 9.7, "centre_eV": -3.03, "lower_mark_eV": -4.8, "upper_mark_eV": -1.2}, "Mn 3d": {"electrons_per_atom": 5.1, "centre_eV": -3.73, "lower_mark_eV": -5.1, "upper_mark_eV": -1.5}, "Cl 3p": {"electrons_per_atom": 5.5, "centre_eV": -2.68, "lower_mark_eV": -4.9, "upper_mark_eV": -1.2}}, "states_at_the_fermi_level_per_eV_per_atom": 0.12, "mean_states_per_eV_per_atom_in_ranges_from_the_fermi_level": {"−1.5 to 0 eV": 0.59, "−0.3 to 0 eV": 0.11, "0 to 0.3 eV": 0.14, "0 to 1.5 eV": 0.066}, "shares_at_the_fermi_level_percent": {"Cl 3p": 57, "Ag 4d": 22, "Mn 3d": 18, "the rest": 3}, "states_at_the_fermi_level_per_eV_per_atom_of_its_element": {"Tl 6s": 0.0, "Tl 6p": 0.001, "Ag 4d": 0.25, "Mn 3d": 0.2, "Cl 3p": 0.11}}, "ground_state": {"method": "r²SCAN+U+rVV10", "program": "our DFT code", "energy_above_hull_meV_per_atom": 11, "magnetic_order": "ferromagnetic"}, "notes_on_the_results": {"notes": ["Part of Tl 6p lies far down, among the s bands, which pull its lower mark down to −15.2 eV, and can pull its centre too, which comes out at −5.47 eV, so neither is given as a value.", "Within 1.5 eV of the Fermi level the density of states, per eV and atom and averaged over about 0.1 eV, is highest (1.63) at the lower end of that range. Within 1.5 eV of the Fermi level it is lowest (0.000) at the upper end of that range.", "The remaining notes are on the crystal's structure and ground state.", "The crystal's relaxation began in space group P-1 with 10 atoms in the primitive cell, and ended within 0.03 Å of the higher symmetry of space group I4/m.", "The electrons with a U may settle in several states, and this is the lowest that a search found in this cell.", "The crystal comes out as a metal with its U, which suits insulators: a U favours moments, and an order of charges or orbitals that would open a gap can be missed."]}, "run_times": {"this_property": ["Our DFT code, r²SCAN+U+rVV10 single point with density of states (10 atoms, 252 k-points, 1,872-point k-mesh for the density of states, spin-polarised): 5.2 min on 16 vCPUs (Intel Xeon)."]}}